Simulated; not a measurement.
{"formula": "TaGa2", "space_group": "I4_1/amd", "property": "electric field gradients and quadrupole couplings", "method": {"name": "r²SCAN", "program": "dft", "known_error": "In our tests on 74 crystals, 83 quadrupole couplings of various elements lay typically 10% from the measured ones, and within 25% four times in five, though small ones can be far off."}, "notes": ["The gradients are for atoms at rest. Vzz is the tensor's principal value of largest size. A coupling is the size of eQVzz/h, for the isotope's tabulated quadrupole moment Q (Stone, IAEA, INDC(NDS)-0833, 2021). A site's number counts its element's sites in the structure's order.", "Spin–orbit coupling is left out, which can move the gradients at and beside Ta. In our tests it moved some heavy elements' by next to nothing, and Bi's in Bi₂Se₃ by over half."], "caution": "Some of these results are doubtful; see the notes after them.", "structure": {"origin_choice": 2, "cell": {"a": 3.819, "c": 26.263}, "sites": [["Ta", "8e", 0, 0.25, 0.3026], ["Ga", "8e", 0, 0.25, 0.1252], ["Ga", "8e", 0, 0.25, 0.7833]], "relaxed_in": "r²SCAN", "starting_structure": "a calculated one from the Alexandria database"}, "values": {"sites": {"Ta": {"Vzz_1e21_V_per_m2": 1.94, "asymmetry": 0.89, "isotope": "181Ta", "quadrupole_coupling_size_MHz": 149, "highest_NQR_line_MHz": 29.2}, "Ga1": {"Vzz_1e21_V_per_m2": 12.3, "asymmetry": 0.01, "Vzz_axis": "at right angles to c", "isotope": "69Ga", "quadrupole_coupling_size_MHz": 50.9, "highest_NQR_line_MHz": 25.4}, "Ga2": {"Vzz_1e21_V_per_m2": 8.1, "asymmetry": 0.23, "Vzz_axis": "along c", "isotope": "69Ga", "quadrupole_coupling_size_MHz": 33.5, "highest_NQR_line_MHz": 16.9}}}, "ground_state": {"method": "r²SCAN", "program": "dft", "energy_above_hull_meV_per_atom": 83, "magnetic_order": "none"}, "notes_on_the_results": {"notes": ["By Löwdin's projections, Ga1's p orbital along the axis of Vzz holds 0.58 electrons, and the two across it 0.79 each on average; Ga2's p orbital along the axis of Vzz holds 0.64 electrons, and the two across it 0.81 each on average. These counts move charge from anions to cations, so they compare only between sites with like neighbours, and to about 0.03 electron. In our tests such counts followed large changes of a gradient, but not always those of about 10%.", "At Ta, a coarser mesh of k-points may change the gradient by up to a quarter, or by 0.04 × 10²¹ V/m² where it is small.", "Where the asymmetry is near 1, Vzz's sign and axis say little.", "The remaining notes are on the crystal's structure and ground state.", "Another structure of this formula, one from Alexandria in space group Cmcm, lies 60 meV per atom below the crystal."]}, "run_times": {"this_property": ["r²SCAN single point with electric field gradients (12 atoms, 1,152 k-points): 7 s on 16 vCPUs (AMD EPYC).", "r²SCAN single point with electric field gradients (12 atoms, 484 k-points): 36 s on 4 vCPUs (Intel Xeon).", "r²SCAN single point (12 atoms, 484 k-points): 55 s on 4 vCPUs (Intel Xeon).", "Together these used 7.9 vCPU-minutes."]}}